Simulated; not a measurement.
{"material": "amorphous SiO₂/largely crystalline HfO₂ with an oxide layer of 50% Tc and 50% Y, at 3.6×10¹⁴ cations/cm²", "family": "thinner and thicker dipole layers between amorphous silica and largely crystalline hafnia", "design": {"dopant": "Tc", "codopant": "Y", "share": 50, "cations": 4}, "added_cations_1e14_per_cm2": {"Tc": 1.81, "Y": 1.81}, "method": "Learned potentials made this structure. NEP89 quenched the two films, and PET-MAD relaxed them, and then, with every mass set to 25 u, melted the middle of the stack at 5000 K, held it at 3200 K for 4.5 ps, cooled it to 1400 K in 9 ps and then to 100 K, and relaxed it. r²SCAN at 500 eV (PAW, Γ point, dipole correction) then relaxed it for up to 12 steps, towards 0.12 eV/Å. Atoms tagged 0 stayed where the potentials put them, and those tagged 2 moved as one body. The undoped stacks' and crystalline oxides' values were calculated beforehand in the DFT code, with the same PAW files. A threshold shift is the vacuum step of a blank, which is the same stack with a layer of HfO₂, less this stack's. In trials with Tc alone, at eight cations a cell, no chain of bonds joined the silica to the hafnia in 8 of 11 cells. The shift of such a cell is that of two separate faces with the oxide between them, and not of a bonded gate stack. The blank's layer has as many cations as this one. What HSE06 adds to the blank is taken from a blank with eight. No cell was tested for whether bonds still join the silica to the hafnia.", "check_against_measurements": "At this dose the method failed its check. With La, Al and Y, mean shifts from the blank were 0.165 V off, where predicting no shift gives 0.166, though the three came out in the measured order. From the stack with no layer, which wasn't the check's zero, they were 0.05 V off. The measured values were interpolated or scaled from other doses, and the other elements and quantities are unchecked at this one. No measured shift was compared for Tc. Measured with Y alone, in other stacks: −0.14 V for 0.1 nm of its oxide, and −0.22 V for 0.7 nm (Zheng et al., IEEE Transactions on Electron Devices, 2022).", "limits": "There is no silicon channel, gate metal or fixed charge, and the layer was put at the interface by hand. The potentials have no explicit long-range electrostatics. PET-MAD's energies favour large dipoles more than r²SCAN's do, so it probably exaggerates differences between layers. The slab's free faces can set its gap. The melt's height is fixed by an assumed volume for each oxide, which the added thickness mostly repeats.", "note": "This is one small glass. Its step scatters from glass to glass by 0.6 to 1.2 V, depending on the layer, so only the mean of many is a prediction. A state's shares are as the DFT code divides it among the atoms, and another division would give other shares.", "zero_of_the_shifts": "The blank only adds HfO₂ to HfO₂, which should shift nothing, yet its vacuum step lies 0.21 ± 0.05 V from that of the stack with no layer, for an unknown cause. So the zero of these shifts is unsure by about that much, and those from the blank were mostly more negative than the measured ones.", "threshold_shift_of_all_cells_V": {"mean": -0.266, "standard_error": 0.083, "cells": 114, "mean_from_the_stack_with_no_layer": -0.044}, "r2SCAN": {"vacuum_step_hafnia_less_silica_eV": 0.45, "slab_gap_eV": 1.232, "highest_filled_state_shares": {"O": 0.96, "Si": 0.0, "Hf": 0.04, "Tc": 0.0, "Y": 0.0}, "lowest_empty_state_shares": {"O": 0.48, "Si": 0.0, "Hf": 0.02, "Tc": 0.49, "Y": 0.0}, "threshold_shift_V": -1.437, "largest_force_left_eV_per_angstrom": 0.126, "dopants": {"Tc": {"effective_coordination_number": 4.12, "oxygen_bond_angstrom": 1.756, "share_of_its_oxygens_on_Si": 0.1, "share_of_its_oxygens_on_Hf": 0.6}, "Y": {"effective_coordination_number": 5.52, "oxygen_bond_angstrom": 2.25, "share_of_its_oxygens_on_Si": 0.0, "share_of_its_oxygens_on_Hf": 0.92}}, "Si_O_Si_bridges": 47, "oxygens_on_one_Si": 2, "O_O_bonds": 0}, "structure_from_the_learned_potentials": {"cell_angstrom": [10.5, 10.5, 29.0], "elements": "O O O O O O Si O O O O Si O Si O O O O O O Si Si O O O Si O O Si Si O O Si O O O Si Si O O O Si O Si O Si O O O O O Si Si Si O O Si Si O Si O Si O Si O O O Si O O O Si O O O Hf O O O Hf Hf Hf O O O Hf Hf O O O O O O O O O O O Hf O O Hf O Hf O Hf O O Hf Hf O O Hf O O Hf Hf Hf O O O O O Hf Hf Hf O O O O O O Hf O O O Hf Hf O O Hf Hf O O O O O Tc O O Y O Tc O Y O O O", "tags": "10001101011011010100010001101011110100110100101110011000110110110010001012112222121121221212222111111221211221212112211222212111121221121112221211111111111111", "positions_angstrom": [[8.364, 6.514, 14.86], [0.661, 9.747, 8.292], [6.392, 0.08, 6.027], [7.056, 6.276, 7.917], [0.285, 1.715, 14.463], [6.73, 4.46, 10.004], [3.548, 4.322, 8.539], [1.616, 0.5, 12.662], [1.014, 5.761, 5.669], [1.884, 9.258, 10.722], [7.432, 7.939, 10.552], [2.032, 4.522, 5.968], [4.315, 7.334, 11.275], [7.018, 9.408, 10.006], [0.21, 8.219, 6.174], [8.747, 2.202, 9.621], [8.786, 9.761, 7.017], [3.658, 5.425, 9.686], [6.623, 9.384, 8.442], [3.448, 2.837, 9.186], [7.683, 5.137, 8.848], [4.964, 8.681, 11.921], [4.848, 4.446, 7.57], [6.923, 8.059, 6.092], [3.56, 4.6, 5.316], [10.363, 6.089, 9.643], [5.08, 4.903, 11.923], [0.083, 6.417, 8.081], [1.537, 10.272, 9.525], [8.781, 2.547, 8.041], [6.25, 8.212, 12.848], [2.581, 5.388, 12.072], [2.11, 9.506, 12.3], [3.69, 9.361, 12.692], [0.452, 0.403, 5.914], [1.042, 3.21, 12.412], [10.4, 6.648, 6.47], [6.131, 1.59, 6.595], [0.703, 4.835, 10.296], [9.045, 7.981, 12.645], [1.228, 3.154, 5.519], [1.114, 4.732, 11.882], [7.602, 1.926, 7.154], [0.953, 1.858, 6.48], [0.177, 7.339, 10.645], [5.069, 4.354, 5.963], [8.809, 5.778, 9.817], [5.611, 9.705, 10.813], [7.281, 3.593, 12.709], [2.431, 1.623, 7.09], [10.278, 2.245, 7.534], [0.534, 1.717, 12.887], [9.413, 1.033, 10.524], [3.51, 1.493, 8.282], [5.62, 2.829, 5.643], [5.017, 1.381, 7.748], [7.563, 7.536, 12.122], [6.644, 4.666, 11.63], [8.871, 6.285, 5.984], [3.908, 5.773, 11.238], [0.483, 0.88, 10.081], [7.275, 6.494, 6.325], [7.476, 5.931, 12.221], [0.006, 7.37, 12.264], [2.263, 4.556, 7.58], [8.531, 4.134, 7.91], [9.633, 1.433, 12.081], [10.399, 9.663, 6.847], [6.222, 5.468, 5.57], [3.064, 0.186, 9.091], [1.184, 8.293, 12.991], [7.186, 9.444, 6.906], [2.484, 10.273, 18.941], [3.964, 10.29, 23.671], [3.837, 6.898, 20.033], [7.193, 5.244, 18.023], [9.201, 2.644, 21.67], [7.46, 7.85, 23.626], [7.466, 10.293, 23.674], [5.712, 3.891, 23.254], [7.217, 0.991, 16.169], [7.463, 1.233, 22.149], [7.822, 2.33, 14.68], [7.242, 0.449, 12.676], [3.962, 2.597, 23.621], [0.237, 0.723, 16.138], [3.967, 6.478, 22.148], [9.214, 0.114, 21.86], [9.016, 0.882, 17.174], [3.961, 5.041, 23.679], [0.456, 1.387, 20.051], [2.207, 2.637, 21.669], [0.467, 5.037, 23.684], [9.208, 7.891, 21.668], [5.716, 0.114, 21.857], [10.056, 9.357, 15.441], [9.288, 5.098, 18.33], [6.037, 4.072, 19.079], [3.337, 5.927, 18.362], [10.47, 9.115, 19.427], [10.034, 7.55, 17.295], [5.716, 9.143, 23.246], [5.709, 2.641, 21.666], [6.074, 7.858, 19.35], [7.462, 5.042, 23.683], [8.329, 4.514, 14.744], [0.141, 5.784, 12.736], [0.457, 2.595, 23.624], [9.21, 3.892, 23.258], [9.252, 7.385, 19.225], [5.715, 5.362, 21.864], [3.884, 8.946, 16.058], [7.463, 6.481, 22.154], [2.531, 7.834, 17.992], [1.834, 5.724, 16.789], [2.217, 9.14, 23.247], [0.467, 6.475, 22.151], [8.478, 8.11, 15.999], [4.969, 9.389, 18.486], [2.223, 7.886, 21.662], [7.456, 2.599, 23.627], [3.97, 7.848, 23.619], [9.215, 5.365, 21.872], [2.089, 2.165, 19.336], [3.963, 1.228, 22.146], [0.449, 4.388, 17.371], [2.325, 4.152, 18.864], [7.425, 1.348, 20.102], [3.884, 1.021, 17.024], [0.472, 7.846, 23.618], [7.167, 9.581, 15.853], [2.215, 5.359, 21.861], [9.214, 9.144, 23.252], [7.541, 7.281, 17.661], [7.765, 8.976, 19.468], [0.465, 10.286, 23.677], [1.781, 8.45, 19.754], [5.799, 2.232, 19.488], [0.597, 6.734, 19.969], [2.212, 0.111, 21.858], [0.462, 1.227, 22.151], [2.213, 3.891, 23.254], [1.754, 10.038, 16.558], [5.716, 7.89, 21.662], [7.134, 4.424, 16.24], [8.354, 10.314, 10.299], [3.938, 1.637, 19.966], [6.475, 1.797, 13.291], [0.983, 2.328, 17.478], [7.447, 6.425, 19.987], [1.273, 7.926, 16.108], [5.585, 1.223, 14.682], [3.597, 9.924, 17.433], [5.253, 6.325, 17.967], [9.108, 0.305, 19.373], [6.207, 1.557, 17.673], [5.248, 2.178, 12.195], [10.011, 4.213, 15.657]]}, "structure_after_r2SCAN": {"cell_angstrom": [10.5, 10.5, 29.0], "elements": "O O O O O O Si O O O O Si O Si O O O O O O Si Si O O O Si O O Si Si O O Si O O O Si Si O O O Si O Si O Si O O O O O Si Si Si O O Si Si O Si O Si O Si O O O Si O O O Si O O O Hf O O O Hf Hf Hf O O O Hf Hf O O O O O O O O O O O Hf O O Hf O Hf O Hf O O Hf Hf O O Hf O O Hf Hf Hf O O O O O Hf Hf Hf O O O O O O Hf O O O Hf Hf O O Hf Hf O O O O O Tc O O Y O Tc O Y O O O", "tags": "10001101011011010100010001101011110100110100101110011000110110110010001012112222121121221212222111111221211221212112211222212111121221121112221211111111111111", "positions_angstrom": [[7.667, 6.697, 14.768], [0.661, 9.747, 8.292], [6.392, 0.08, 6.027], [7.056, 6.276, 7.917], [-0.034, 1.8, 14.456], [6.685, 4.46, 9.953], [3.548, 4.322, 8.539], [1.507, 0.577, 12.734], [1.014, 5.761, 5.669], [1.833, 9.331, 10.766], [7.364, 7.936, 10.58], [2.032, 4.522, 5.968], [4.21, 7.377, 11.253], [6.972, 9.405, 10.022], [0.21, 8.219, 6.174], [8.706, 2.199, 9.607], [8.786, 9.761, 7.017], [3.609, 5.452, 9.662], [6.623, 9.384, 8.442], [3.448, 2.837, 9.186], [7.683, 5.137, 8.848], [4.867, 8.713, 11.912], [4.848, 4.446, 7.57], [6.923, 8.059, 6.092], [3.56, 4.6, 5.316], [10.34, 6.113, 9.646], [4.997, 4.939, 11.879], [0.083, 6.417, 8.081], [1.52, 10.3, 9.531], [8.781, 2.547, 8.041], [6.141, 8.213, 12.842], [2.52, 5.414, 12.07], [2.02, 9.592, 12.352], [3.611, 9.417, 12.686], [0.452, 0.403, 5.914], [0.95, 3.253, 12.442], [10.4, 6.648, 6.47], [6.131, 1.59, 6.595], [0.667, 4.864, 10.306], [8.965, 7.961, 12.639], [1.228, 3.154, 5.519], [1.045, 4.768, 11.905], [7.602, 1.926, 7.154], [0.953, 1.858, 6.48], [0.131, 7.393, 10.614], [5.069, 4.354, 5.963], [8.786, 5.79, 9.824], [5.55, 9.707, 10.796], [7.123, 3.596, 12.665], [2.431, 1.623, 7.09], [10.278, 2.245, 7.534], [0.392, 1.78, 12.931], [9.371, 1.032, 10.51], [3.51, 1.493, 8.282], [5.62, 2.829, 5.643], [5.017, 1.381, 7.748], [7.47, 7.527, 12.159], [6.544, 4.662, 11.564], [8.871, 6.285, 5.984], [3.823, 5.815, 11.218], [0.442, 0.901, 10.057], [7.275, 6.494, 6.325], [7.38, 5.911, 12.196], [-0.062, 7.42, 12.232], [2.263, 4.556, 7.58], [8.531, 4.134, 7.91], [9.545, 1.463, 12.049], [10.399, 9.663, 6.847], [6.222, 5.468, 5.57], [3.064, 0.186, 9.091], [1.039, 8.397, 12.99], [7.186, 9.444, 6.906], [1.603, 10.409, 18.894], [2.952, 10.436, 23.582], [2.891, 7.067, 19.933], [6.257, 5.375, 17.865], [8.188, 2.789, 21.58], [6.448, 7.996, 23.536], [6.454, 10.438, 23.585], [4.699, 4.037, 23.164], [6.258, 1.13, 16.12], [6.451, 1.378, 22.06], [7.265, 2.375, 14.693], [7.121, 0.407, 12.791], [2.95, 2.743, 23.532], [-0.728, 0.91, 16.063], [2.954, 6.623, 22.059], [8.201, 0.259, 21.771], [8.031, 1.053, 17.111], [2.948, 5.186, 23.59], [-0.536, 1.518, 19.967], [1.194, 2.783, 21.579], [-0.546, 5.182, 23.594], [8.196, 8.037, 21.579], [4.703, 0.26, 21.767], [9.066, 9.57, 15.319], [8.326, 5.236, 18.185], [5.141, 4.213, 18.964], [2.353, 6.096, 18.277], [9.464, 9.295, 19.422], [9.044, 7.825, 17.263], [4.704, 9.288, 23.157], [4.697, 2.786, 21.576], [5.065, 7.942, 19.26], [6.449, 5.187, 23.594], [7.607, 4.684, 14.66], [0.094, 5.855, 12.715], [-0.556, 2.74, 23.535], [8.198, 4.037, 23.169], [8.242, 7.575, 19.17], [4.703, 5.507, 21.775], [2.613, 9.004, 15.897], [6.451, 6.626, 22.064], [1.529, 7.99, 17.956], [0.855, 5.92, 16.724], [1.205, 9.285, 23.157], [-0.545, 6.62, 22.062], [7.535, 8.292, 15.936], [3.996, 9.436, 18.23], [1.21, 8.032, 21.572], [6.444, 2.744, 23.537], [2.958, 7.993, 23.53], [8.202, 5.51, 21.782], [1.089, 2.348, 19.306], [2.951, 1.374, 22.057], [-0.46, 4.539, 17.348], [1.311, 4.339, 18.789], [6.4, 1.48, 20.006], [2.911, 1.049, 16.8], [-0.54, 7.991, 23.529], [6.17, 9.73, 15.849], [1.203, 5.505, 21.772], [8.202, 9.289, 23.162], [6.559, 7.395, 17.539], [6.739, 9.116, 19.358], [-0.548, 10.432, 23.588], [0.761, 8.623, 19.696], [4.81, 2.396, 19.391], [-0.403, 6.892, 19.875], [1.199, 0.257, 21.768], [-0.55, 1.372, 22.062], [1.2, 4.036, 23.165], [0.626, 10.182, 16.686], [4.704, 8.035, 21.572], [6.292, 4.558, 16.057], [8.31, 10.31, 10.308], [2.94, 1.826, 19.864], [6.249, 1.788, 13.143], [0.01, 2.483, 17.443], [6.453, 6.556, 19.879], [0.307, 8.095, 16.04], [5.01, 1.323, 14.283], [2.559, 10.002, 17.326], [4.268, 6.424, 17.853], [8.104, 0.468, 19.299], [5.164, 1.736, 17.545], [5.381, 2.143, 11.729], [9.248, 4.317, 15.553]]}, "run_times": ["melt and quench of 2 cells with the learned potential PET-MAD, 64 runs (158 atoms): 2,080 to 5,128 s each on 4 vCPUs (AMD EPYC, Intel Xeon).", "r²SCAN relaxation, 128 runs (158 atoms): 125 to 677 s each on 16 vCPUs (AMD EPYC, Intel Xeon).", "HSE06 single point, 3 runs (158 atoms): 720 to 1,061 s each on 16 vCPUs (AMD EPYC)."]}